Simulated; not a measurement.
{"formula": "RbFeHfS3", "space_group": "P-1", "property": "electric field gradients and quadrupole couplings", "method": {"name": "r²SCAN", "program": "dft", "known_error": "In our tests on 74 crystals, none a known magnet or with a U, 83 quadrupole couplings lay typically 10% from the measured ones, but small ones can be far off, and in four salts with nearly degenerate d orbitals Fe's Mössbauer splittings were mostly 1.6 to 3 times too large."}, "notes": ["The gradients are for atoms at rest. Vzz is the tensor's principal value of largest size. A coupling is the size of eQVzz/h, for the isotope's tabulated quadrupole moment Q (Stone, IAEA, INDC(NDS)-0833, 2021). A site's number counts its element's sites in the structure's order.", "Spin–orbit coupling is left out, which can move the gradients at and beside Hf. In our tests it moved some heavy elements' by next to nothing, and Bi's in Bi₂Se₃ by over half.", "The gradients are those of the magnetic state, whose order, uneven filling of the orbitals or slight distortion can give a site a gradient or an asymmetry that the structure's symmetry forbids. Where it makes a site's atoms differ, the largest is given. An NQR line leaves out the hyperfine field of that order, which would split it.", "The remaining notes are on the crystal's structure and ground state.", "r²SCAN's large moments can open a gap in a chalcogenide or pnictide of Fe, Co or Ni that is really a metal, as FeSe is, though a real gap may also be over twice as wide.", "r²SCAN can choose the wrong magnetic order, or give one to a crystal that really has none.", "r²SCAN puts the magnetic metals Cr, Fe and Co too low in energy beside many of their compounds, so this crystal's energy above the hull may be too high."], "caution": "Some of these results are doubtful; see the notes after them.", "structure": {"cell": {"a": 7.439, "b": 8.779, "c": 9.406, "alpha": 113.92, "beta": 90.35, "gamma": 90.2}, "sites": [["Rb", "2i", 0.1229, 0.2755, 0.2529], ["Rb", "2i", 0.3756, 0.7245, 0.7492], ["Fe", "2i", 0.1078, 0.4216, 0.9044], ["Fe", "2i", 0.3645, 0.5933, 0.1069], ["Hf", "2i", 0.1254, 0.8106, 0.3366], ["Hf", "2i", 0.3854, 0.1814, 0.6578], ["S", "2i", 0.1255, 0.7224, 0.042], ["S", "2i", 0.1276, 0.9748, 0.6432], ["S", "2i", 0.1299, 0.3738, 0.6427], ["S", "2i", 0.3733, 0.6254, 0.3644], ["S", "2i", 0.3742, 0.0297, 0.3561], ["S", "2i", 0.3742, 0.3005, 0.9545]], "relaxed_in": "r²SCAN", "starting_structure": "a calculated one from the Alexandria database"}, "values": {"sites": {"Rb1": {"Vzz_1e21_V_per_m2": -4.68, "asymmetry": 0.73, "Vzz_axis": "at 34° to its shortest bond (to S)", "isotope": "87Rb", "quadrupole_coupling_size_MHz": 15.1, "highest_NQR_line_MHz": 8.2}, "Rb2": {"Vzz_1e21_V_per_m2": -4.43, "asymmetry": 0.71, "Vzz_axis": "at 34° to its shortest bond (to S)", "isotope": "87Rb", "quadrupole_coupling_size_MHz": 14.3, "highest_NQR_line_MHz": 7.73}, "Fe1": {"Vzz_1e21_V_per_m2": 4.42, "asymmetry": 0.35}, "Fe2": {"Vzz_1e21_V_per_m2": -6.19, "asymmetry": 0.16}, "Hf1": {"Vzz_1e21_V_per_m2": 6.34, "asymmetry": 0.83, "isotope": "177Hf", "quadrupole_coupling_size_MHz": 517, "highest_NQR_line_MHz": 103}, "Hf2": {"Vzz_1e21_V_per_m2": 6.74, "asymmetry": 0.65, "isotope": "177Hf", "quadrupole_coupling_size_MHz": 549, "highest_NQR_line_MHz": 112}, "S1": {"Vzz_1e21_V_per_m2": -3.03, "asymmetry": 0.57, "isotope": "33S", "quadrupole_coupling_size_MHz": 5.09, "highest_NQR_line_MHz": 2.68}, "S2": {"Vzz_1e21_V_per_m2": -1.88, "asymmetry": 0.03, "isotope": "33S", "quadrupole_coupling_size_MHz": 3.15, "highest_NQR_line_MHz": 1.58}, "S3": {"Vzz_1e21_V_per_m2": -2.46, "asymmetry": 0.99, "isotope": "33S", "quadrupole_coupling_size_MHz": 4.12, "highest_NQR_line_MHz": 2.37}, "S4": {"Vzz_1e21_V_per_m2": 3.33, "asymmetry": 0.36, "isotope": "33S", "quadrupole_coupling_size_MHz": 5.59, "highest_NQR_line_MHz": 2.85}, "S5": {"Vzz_1e21_V_per_m2": -0.96, "asymmetry": 0.36, "isotope": "33S", "quadrupole_coupling_size_MHz": 1.62, "highest_NQR_line_MHz": 0.825}, "S6": {"Vzz_1e21_V_per_m2": -2.7, "asymmetry": 0.33, "isotope": "33S", "quadrupole_coupling_size_MHz": 4.53, "highest_NQR_line_MHz": 2.3}}}, "ground_state": {"method": "r²SCAN", "program": "dft", "energy_above_hull_meV_per_atom": 6, "magnetic_order": "antiferromagnetic"}, "notes_on_the_results": {"notes": ["Where the asymmetry is near 1, Vzz's sign and axis say little.", "The remaining notes are on the crystal's structure and ground state.", "The crystal's relaxation began in space group P2_1/m with 12 atoms in the primitive cell, and didn't keep that symmetry.", "The pattern of the opposed spins is in doubt, since the order that was lowest in rougher runs seems to lack a change of structure by which the ground state gained."]}, "run_times": {"this_property": ["r²SCAN single point with electric field gradients (48 atoms, 48 k-points, spin-polarised): 4.1 min on 16 vCPUs (Intel Xeon)."]}}